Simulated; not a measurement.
{"formula": "Rb2KLuBr6", "space_group": "Fm-3m", "property": "refractive index and optical absorption", "method": {"name": "r²SCAN+rVV10 by independent particles, moved to HSE06's gap, without excitons, local fields, phonons or spin–orbit coupling", "program": "dft", "known_error": "In our tests on 54 crystals with direct gaps over 1.2 eV, it missed the refractive index measured below the gap by 3% on average, while Abbe numbers were about a quarter too high, and absorption near the edge was often only half the measured."}, "notes": ["The onsets rest on HSE06's gap, which is too narrow in such halides, and leave out excitons, which lower a real edge and so take back part of that error. In our tests on five, that gap lay from 1.5 eV under the measured edge of absorption to 0.3 above it.", "The remaining notes are on the crystal's structure and ground state.", "The gap of a halide in r²SCAN+rVV10 is typically 25 to 35% too narrow, by our tests."], "caution": "Some of these results are doubtful; see the notes after them.", "structure": {"cell": {"a": 11.483}, "sites": [["Rb", "8c", 0.25, 0.25, 0.25], ["K", "4a", 0, 0, 0], ["Lu", "4b", 0.5, 0.5, 0.5], ["Br", "24e", 0.2641, 0, 0]], "relaxed_in": "r²SCAN+rVV10", "starting_structure": "a calculated one from the Alexandria database"}, "values": {"refractive_index_at_long_wavelengths": 1.69, "electronic_permittivity": 2.87, "refractive_index_at_589_nm": 1.73, "abbe_number": 32, "onset_of_direct_absorption_at_1_per_μm_eV": 5.47, "onset_above_band_gap_eV": 0.25, "onset_of_direct_absorption_at_10_per_μm_eV": 5.96, "direct_absorption_at_589_nm_per_μm": 0, "efficiency_of_an_ideal_solar_cell_0.5_μm_thick_by_direct_absorption_percent": 0.0}, "ground_state": {"method": "r²SCAN+rVV10", "program": "dft", "energy_above_hull_meV_per_atom": 58, "magnetic_order": "none"}, "notes_on_the_results": {"notes": ["Every transition is moved up by 0.57 eV, which makes the least direct gap 5.22 eV, as in HSE06. That is also its band gap.", "The transition across r²SCAN+rVV10's least direct gap, at Γ, is forbidden or nearly so: its Kane energy 2|p|²/m is under 0.01 eV. The first transition at that point whose mean Kane energy is 1 eV or more lies 0.23 eV higher.", "Up to 12 eV, the mean ε₂, smoothed by 0.1 eV, has peaks of 4.4 at 6.4 eV, 4.9 at 8.7 eV, 4.2 at 9.8 eV and 3.9 at 10.5 eV.", "Spin–orbit coupling, which is left out, narrows the band gap by 0.09 eV, and may move the onsets by as much."]}, "run_times": {"this_property": ["HSE06 single point with band energies (10 atoms, 16 k-points, bands at 2 k-points): 18 s on 16 vCPUs (Intel Xeon).", "r²SCAN+rVV10 single point with independent-particle optics (10 atoms, 4×4×4 k-mesh, 116 bands, k·p interpolation between the k-points): 49 s on 4 vCPUs (Intel Xeon).", "r²SCAN+rVV10 single point with independent-particle optics (10 atoms, 4×4×4 k-mesh, 1 k-point for the optics, 39 empty bands): 39 s on 4 vCPUs (Intel Xeon).", "Together these used 11 vCPU-minutes."]}}